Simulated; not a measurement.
{"formula": "ZrTaOs", "space_group": "Imma", "property": "relaxed structure and formation energy", "method": {"name": "r²SCAN", "program": "our DFT code", "known_error": "On alloys and other crystals with few anions or none in our tests, it missed measured formation enthalpies by 0.05 eV per atom and volumes by 1.5% on average. Its competing phases and elements may have used any of our builds. Put on one zero, their energies agreed within 0.13 meV per atom in nine of ten, but about one magnetic run in fifty ended in another state."}, "notes": ["A learned potential took the relaxation's first steps, and DFT finished it. No distortion of lower symmetry was looked for, except any that an order of spins or orbitals brings, so the crystal may be unstable against one.", "The values with spin–orbit coupling rest on a further run, with no atom moved. All the others leave it out. In our tests on six compounds, our DFT code and VASP differed by 0.01 eV per atom on average in the coupling's effect on the formation energy.", "The hull is built from a list of measured and predicted phases of these elements, in the same method. Most of those were relaxed by a learned potential and then loosely by DFT, which in a few left the potential's cell as it was.", "In our tests the cohesive energies of 22 transition metals missed by 0.4 eV per atom on average, and a compound carries its elements' errors in proportion.", "The states at the Fermi level are averaged over about 0.1 eV.", "The formation energy is relative to ω-Zr (lower in r²SCAN than its usual form), bcc Ta and hcp Os.", "Our list of phases has no other structure of this formula, so none was compared."], "structure": {"cell": {"a": 5.514, "b": 5.548, "c": 7.226}, "sites": [["Zr", "4e", 0, 0.25, 0.6348], ["Ta", "4c", 0.25, 0.25, 0.25], ["Os", "4a", 0, 0, 0]], "relaxed_in": "r²SCAN", "before_relaxation": {"source": "a calculated one from the Alexandria database", "space_group": "Imma", "cell": {"a": 5.518, "b": 5.562, "c": 7.281}, "sites": [["Zr", "4e", 0, 0.25, 0.6339], ["Ta", "4c", 0.25, 0.25, 0.25], ["Os", "4a", 0, 0, 0]]}}, "values": {"formation_energy_eV_per_atom": -0.452, "energy_above_hull_meV_per_atom": 12, "cohesive_energy_eV_per_atom": 7.71, "band_gap_eV": 0.0, "states_at_fermi_level_per_eV_per_atom": 0.73, "unenhanced_sommerfeld_coefficient_mJ_per_K2_per_mol_of_atoms": 1.73, "density_g_per_cm3": 13.9, "volume_Å3_per_atom": 18.42, "magnetic_order": "none", "formation_energy_with_spin_orbit_eV_per_atom": -0.47, "band_gap_with_spin_orbit_eV": 0.0, "states_at_fermi_level_with_spin_orbit_per_eV_per_atom": 0.7, "dimensions_of_bonding": 3, "is_polar": false, "nearest_neighbours_Å": {"Ta–Os": 2.66, "Zr–Os": 2.98}, "neighbours": {"Zr": "6 Os (2 at 2.98 and 4 at 3.24 Å), 6 Ta (2 at 3.10 and 4 at 3.21 Å) and 4 Zr (2 at 3.22 and 2 at 3.39 Å)", "Ta": "4 Os at 2.66 Å, 2 Ta at 2.76 Å and 6 Zr (2 at 3.10 and 4 at 3.21 Å) [icosahedron]", "Os": "4 Ta at 2.66 Å, 2 Os at 2.77 Å and 6 Zr (2 at 2.98 and 4 at 3.24 Å) [icosahedron]"}, "lowest_mixture_of_other_formulas": [{"formula": "ZrOs", "space_group": "Pm-3m", "share_of_atoms": 0.444, "formation_energy_eV_per_atom": -0.625, "structure_is_from": "the Materials Project"}, {"formula": "Zr2Ta3Os", "space_group": "P6_3/mmc", "share_of_atoms": 0.333, "formation_energy_eV_per_atom": -0.309, "structure_is_by_analogy": true}, {"formula": "Ta3Os", "space_group": "Pm-3n", "share_of_atoms": 0.222, "formation_energy_eV_per_atom": -0.374, "structure_is_by_analogy": true}], "energy_above_that_mixture_meV_per_atom": 12}, "notes_on_the_results": {"notes": ["The relaxed crystal is itself among the listed phases, one from Alexandria.", "No lower state came from starting with parallel or opposed spins."]}, "run_times": {"relaxation_and_ground_state": ["The learned potential PET-MAD, first guess at the structure, which DFT may not use (6 atoms): 14 s on 4 vCPUs (AMD EPYC).", "Our DFT code, r²SCAN single point, 15 runs: from 4 s (6 atoms, 300 k-points, light settings) to 29 s (6 atoms, 96 k-points, spin-polarised) on 4 vCPUs, summing to 3.5 min.", "Our DFT code, r²SCAN single point, 3 runs (spin-polarised, light settings): from 13 s (6 atoms, 300 k-points) to 37 s (12 atoms, 192 k-points) on 16 vCPUs, summing to 65 s.", "Our DFT code, r²SCAN relaxation (6 atoms, 7×7×7 k-mesh, 6 steps): 11 s on 4 vCPUs (AMD EPYC 9R45).", "Our DFT code, r²SCAN single point with band energies (6 atoms, 432 k-points, bands at 326 k-points): 26 s on 4 vCPUs (Intel Xeon Platinum 8488C).", "Our DFT code, r²SCAN single point with density of states (6 atoms, 6×6×6 k-mesh, 12×12×12 k-mesh for the density of states): 23 s on 4 vCPUs (Intel Xeon Platinum 8488C).", "Our DFT code, r²SCAN+SOC single point with density of states (6 atoms, 6×6×6 k-mesh, 12×12×12 k-mesh for the density of states): 3 s on one H100 GPU.", "Together these used 36 vCPU-minutes and 3 s of an H100."]}}